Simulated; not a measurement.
{"formula": "Cr2Ru5Ir", "space_group": "Amm2", "property": "relaxed structure and formation energy", "method": {"name": "r²SCAN", "program": "dft", "known_error": "On magnetic metals in our tests, it missed measured formation enthalpies by 0.08 eV per atom and volumes by 2% on average. Its competing phases and elements may have used any of our builds. Put on one zero, their energies agreed within 0.13 meV per atom in nine of ten, but about one magnetic run in fifty ended in another state."}, "notes": ["A learned potential took the relaxation's first steps, and DFT finished it. No distortion of lower symmetry was looked for, except any that an order of spins or orbitals brings, so the crystal may be unstable against one.", "The values with spin–orbit coupling rest on a further run, with no atom moved and the spins started along c. All the others leave it out.", "The hull is built from a list of measured and predicted phases of these elements, in the same method. Most of those were relaxed by a learned potential and then loosely by DFT, which in a few left the potential's cell as it was.", "In our tests the cohesive energies of 22 transition metals missed by 0.4 eV per atom on average, and a compound carries its elements' errors in proportion.", "The states at the Fermi level are averaged over about 0.1 eV.", "A label such as Cr1 counts that element's sites, in the structure's order.", "The formation energy is relative to antiferromagnetic bcc Cr, hcp Ru and fcc Ir.", "Our list of phases has no other structure of this formula, so none was compared.", "r²SCAN puts the magnetic metals Cr, Fe and Co too low in energy beside many of their compounds, so one that has been made can seem unstable, most of all where that element is among its competing phases. In our tests, the formation energies of CoSb, Co₂P, Zr₂Co, HfCo₂, FeGe, FeSi and Cr₃Si lay about 0.1 to 0.2 eV per atom above measured ones, but those of Pt's alloys with Cr or Fe (CrPt₃, FePt, FePt₃ and Fe₃Pt) lay about as far below.", "r²SCAN can give a metal moments that are too large, or that the real one lacks, and can choose the wrong order."], "structure": {"cell": {"a": 4.272, "b": 5.395, "c": 9.356}, "sites": [["Cr", "2a", 0, 0, 0], ["Cr", "2b", 0.5, 0, 0.3337], ["Ru", "2a", 0, 0, 0.4998], ["Ru", "4d", 0, 0.247, 0.2512], ["Ru", "4e", 0.5, 0.2474, 0.0843], ["Ir", "2b", 0.5, 0, 0.8356]], "relaxed_in": "r²SCAN", "before_relaxation": {"source": "a calculated one from the Open Quantum Materials Database", "space_group": "Amm2", "cell": {"a": 4.244, "b": 5.392, "c": 9.34}, "sites": [["Cr", "2a", 0, 0, 0], ["Cr", "2b", 0.5, 0, 0.3291], ["Ru", "2a", 0, 0, 0.4956], ["Ru", "4d", 0, 0.2433, 0.2487], ["Ru", "4e", 0.5, 0.2428, 0.0825], ["Ir", "2b", 0.5, 0, 0.8346]]}}, "values": {"formation_energy_eV_per_atom": -0.032, "energy_above_hull_meV_per_atom": 30, "cohesive_energy_eV_per_atom": 5.73, "band_gap_eV": 0.0, "states_at_fermi_level_per_eV_per_atom": 0.57, "unenhanced_sommerfeld_coefficient_mJ_per_K2_per_mol_of_atoms": 1.34, "density_g_per_cm3": 12.35, "volume_Å3_per_atom": 13.48, "magnetic_order": "ferrimagnetic", "kind_of_order_is_decided_in_this_method": true, "net_moment_μB_per_formula_unit": 1.7, "formation_energy_with_spin_orbit_eV_per_atom": -0.033, "band_gap_with_spin_orbit_eV": 0.0, "states_at_fermi_level_with_spin_orbit_per_eV_per_atom": 0.57, "dimensions_of_bonding": 3, "is_polar": true, "nearest_neighbours_Å": {"Cr–Ir": 2.63, "Cr–Ru": 2.63}, "neighbours": {"Cr1": "2 Ir at 2.63 Å and 10 Ru (4 at 2.64 and 6 at 2.70 Å) [anticuboctahedron]", "Cr2": "10 Ru at 2.63 to 2.71 Å and 2 Ir at 2.70 Å [anticuboctahedron]", "Ru1": "4 Cr (2 at 2.64 and 2 at 2.70 Å) and 8 Ru (4 at 2.65, 2 at 2.68 and 2 at 2.72 Å) [anticuboctahedron]", "Ru2": "4 Cr (2 at 2.63 and 2 at 2.70 Å), 6 Ru at 2.65 to 2.73 Å and 2 Ir at 2.66 Å [anticuboctahedron]", "Ru3": "4 Cr (2 at 2.64, 1 at 2.69 and 1 at 2.71 Å), 6 Ru (4 at 2.65, 1 at 2.67 and 1 at 2.73 Å) and 2 Ir at 2.68 and 2.72 Å [anticuboctahedron]", "Ir": "4 Cr (2 at 2.63 and 2 at 2.70 Å) and 8 Ru (4 at 2.66, 2 at 2.68 and 2 at 2.72 Å) [anticuboctahedron]"}, "shortest_distances_of_other_pairs_Å": {"Cr–Cr": 3.78}, "lowest_mixture_of_other_formulas": [{"formula": "Ru", "share_of_atoms": 0.625}, {"formula": "CrIr", "space_group": "Pmma", "share_of_atoms": 0.25, "formation_energy_eV_per_atom": -0.249, "structure_is_by_analogy": true}, {"formula": "Cr", "share_of_atoms": 0.125}], "energy_above_that_mixture_meV_per_atom": 30}, "run_times": {"relaxation_and_ground_state": ["The learned potential PET-OMat, first guess at the structure, which DFT may not use (8 atoms): 19 s on 4 vCPUs (AMD EPYC).", "r²SCAN single point, 2 runs (8 atoms, spin-polarised): 40 s (96 k-points) and 89 s (420 k-points, light settings) on 4 vCPUs (AMD EPYC).", "r²SCAN relaxation, 5 runs: from 13 s (8 atoms, 360 k-points, 7 steps) to 55 s (16 atoms, 405 k-points, spin-polarised, 4 steps) on 16 vCPUs (AMD EPYC), summing to 3.0 min.", "r²SCAN single point, 6 runs (8 atoms, light settings): from 19 s (420 k-points) to 36 s (512 k-points, spin-polarised) on 4 vCPUs (AMD EPYC), summing to 3.0 min.", "r²SCAN single point, 9 runs (spin-polarised): from 13 s (16 atoms, 210 k-points, light settings) to 44 s (16 atoms, 256 k-points, light settings) on 16 vCPUs (AMD EPYC), summing to 4.3 min.", "r²SCAN single point with band energies (8 atoms, 864 k-points, bands at 317 k-points, spin-polarised): 46 s on 16 vCPUs (AMD EPYC).", "r²SCAN single point with density of states (8 atoms, 189 k-points, 1,512-point k-mesh for the density of states, spin-polarised): 20 s on 16 vCPUs (AMD EPYC).", "r²SCAN+SOC single point with density of states (8 atoms, 189 k-points, 1,512-point k-mesh for the density of states): 46 s on 16 vCPUs (AMD EPYC).", "Together these used 2.8 vCPU-hours."]}}